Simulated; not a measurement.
{"formula": "YCo", "space_group": "R-3m", "property": "plasma frequency and Fermi velocity", "method": {"name": "r²SCAN+rVV10", "program": "The DFT code and BoltzTraP2 26.3.1", "known_error": "In our tests on 28 metals, its plasma frequencies missed the measured ones by 13% in the median and were mostly too high, most of all in the magnets Fe and FeSn, at 1.7 and 2.6 times the measured."}, "notes": ["BoltzTraP2 interpolated the bands from 981 irreducible k-points. The sums over the Fermi surface are at 300 K, without spin–orbit coupling. The plasma frequency is Drude's, unscreened. All electrons are taken to have one mean free path λ, which isn't calculated. Correlations that make electrons heavier are left out.", "These are the figures of the magnetic order that is given, and can change much with that order.", "The remaining notes are on the crystal's structure and ground state.", "r²SCAN+rVV10 can give a metal moments that are too large, or that the real one lacks, and can choose the wrong order."], "values": {"plasma_frequency_eV": 2.95, "rms_fermi_velocity_1e5_m_per_s": 3.69, "resistivity_times_mean_free_path_1e-16_ohm_m2": 21.5, "lowest_plasma_frequency_eV": 1.19, "highest_plasma_frequency_eV": 3.51, "resistivity_times_mean_free_path_along_best_axis_1e-16_ohm_m2": 15.3, "resistivity_times_mean_free_path_along_worst_axis_1e-16_ohm_m2": 114}, "structure": {"cell": {"a": 3.89, "c": 20.66}, "sites": [["Y", "6c", 0, 0, 0.091], ["Co", "6c", 0, 0, 0.3309]], "relaxed_in": "r²SCAN+rVV10", "starting_structure": "a calculated one from the Open Quantum Materials Database"}, "ground_state": {"method": "r²SCAN+rVV10", "program": "dft", "energy_above_hull_meV_per_atom": 0, "magnetic_order": "antiferromagnetic"}, "notes_on_the_results": {"notes": ["The plasma frequency is 3.51 eV in the ab plane and 1.19 along c, with a root mean square of 2.95. On their own k-mesh, these sums have 0.55 states per eV and atom at the Fermi level.", "The resistivity times λ is 15.3 × 10⁻¹⁶ Ω m² in the ab plane and 114 along c, with a harmonic mean of 21.5."]}, "run_times": {"this_property": ["r²SCAN+rVV10 single point with band energies, 8 runs (8 atoms, 675 k-points, spin-polarised): from 14 s (bands at 49 k-points) to 39 s (bands at 320 k-points) on 16 vCPUs (AMD EPYC), summing to 3.3 min.", "BoltzTraP2, band interpolation and Boltzmann transport, 4 runs (8 atoms, 12 bands): from 5 s (49 irreducible k-points) to 10 s (981 irreducible k-points) on 4 vCPUs (AMD EPYC), summing to 26 s.", "Together these used 55 vCPU-minutes."]}}